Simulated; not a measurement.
{"formula": "Ba4Nb4O11", "space_group": "P4/mmm", "property": "electric field gradients and quadrupole couplings", "method": {"name": "r²SCAN", "program": "dft", "known_error": "In our tests on 74 crystals, 83 quadrupole couplings of various elements lay typically 10% from the measured ones, and within 25% four times in five, though small ones can be far off."}, "notes": ["The gradients are for atoms at rest. Vzz is the tensor's principal value of largest size. A coupling is the size of eQVzz/h, for the isotope's tabulated quadrupole moment Q (Stone, IAEA, INDC(NDS)-0833, 2021). A site's number counts its element's sites in the structure's order."], "caution": "Some of these results are doubtful; see the notes after them.", "structure": {"cell": {"a": 5.786, "c": 8.23}, "sites": [["Ba", "2e", 0, 0.5, 0.5], ["Ba", "2f", 0, 0.5, 0], ["Nb", "2g", 0, 0, 0.2488], ["Nb", "2h", 0.5, 0.5, 0.2469], ["O", "1a", 0, 0, 0], ["O", "1b", 0, 0, 0.5], ["O", "1c", 0.5, 0.5, 0], ["O", "8r", 0.2504, 0.2504, 0.2504]], "relaxed_in": "r²SCAN", "starting_structure": "a calculated one from the Open Quantum Materials Database"}, "values": {"sites": {"Ba1": {"Vzz_1e21_V_per_m2": 4.55, "asymmetry": 0.35, "isotope": "137Ba", "quadrupole_coupling_size_MHz": 26.0, "highest_NQR_line_MHz": 13.3}, "Ba2": {"Vzz_1e21_V_per_m2": -0.71, "asymmetry": 0.89, "isotope": "137Ba", "quadrupole_coupling_size_MHz": 4.05, "highest_NQR_line_MHz": 2.28}, "Nb1": {"Vzz_1e21_V_per_m2": -0.36, "asymmetry": 0.0, "Vzz_axis": "along c (towards a neighbouring O)", "isotope": "93Nb", "quadrupole_coupling_size_MHz": 2.82, "highest_NQR_line_MHz": 0.47}, "Nb2": {"Vzz_1e21_V_per_m2": 8.11, "asymmetry": 0.0, "Vzz_axis": "along c (towards a neighbouring O)", "isotope": "93Nb", "quadrupole_coupling_size_MHz": 62.7, "highest_NQR_line_MHz": 10.5}, "O1": {"Vzz_1e21_V_per_m2": 0.28, "asymmetry": 0.0, "isotope": "17O", "quadrupole_coupling_size_MHz": 0.173, "highest_NQR_line_MHz": 0.052}, "O2": {"Vzz_1e21_V_per_m2": 2.03, "asymmetry": 0.0, "isotope": "17O", "quadrupole_coupling_size_MHz": 1.25, "highest_NQR_line_MHz": 0.376}, "O3": {"Vzz_1e21_V_per_m2": 2.23, "asymmetry": 0.0, "isotope": "17O", "quadrupole_coupling_size_MHz": 1.38, "highest_NQR_line_MHz": 0.415}, "O4": {"Vzz_1e21_V_per_m2": 0.76, "asymmetry": 0.98, "isotope": "17O", "quadrupole_coupling_size_MHz": 0.473, "highest_NQR_line_MHz": 0.125}}}, "ground_state": {"method": "r²SCAN", "program": "dft", "energy_above_hull_meV_per_atom": 83, "magnetic_order": "none"}, "notes_on_the_results": {"notes": ["At Nb1, a coarser mesh of k-points changes the gradient by 23%.", "By Löwdin's projections, Nb1's d orbitals hold 3.37 electrons, and dxy + dx²−y² − (dxz + dyz)/2 − dz² is −0.05, with z along the axis of Vzz; Nb2's d orbitals hold 3.47 electrons, and dxy + dx²−y² − (dxz + dyz)/2 − dz² is −0.20, with z along the axis of Vzz. These counts move charge from anions to cations, so they compare only between sites with like neighbours, and to about 0.03 electron. A positive imbalance makes Vzz more positive, but uneven p orbitals, which aren't counted, often outweigh it.", "At Ba1, Ba2, O1, O2, O3 and O4, a coarser mesh of k-points may change the gradient by up to a quarter, or by 0.04 × 10²¹ V/m² where it is small.", "Where the asymmetry is near 1, Vzz's sign and axis say little."]}, "run_times": {"this_property": ["r²SCAN single point with electric field gradients, 2 runs (19 atoms): 11 s (360 k-points) and 13 s (720 k-points) on 16 vCPUs (AMD EPYC).", "r²SCAN single point (19 atoms, 360 k-points): 14 s on 16 vCPUs (AMD EPYC).", "Together these used 10 vCPU-minutes."]}}